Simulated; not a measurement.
{"formula": "Ba2PdSn", "space_group": "R3m", "property": "relaxed structure and formation energy", "method": {"name": "r²SCAN+rVV10", "program": "dft", "known_error": "On layered crystals in our tests, it missed measured formation enthalpies by 0.08 eV per atom and volumes by 1.9% on average. Its competing phases and elements may have used any of our builds. Put on one zero, their energies agreed within 0.13 meV per atom in nine of ten, but about one magnetic run in fifty ended in another state."}, "notes": ["A learned potential took the relaxation's first steps, and DFT finished it. No distortion of lower symmetry was looked for, except any that an order of spins or orbitals brings, so the crystal may be unstable against one.", "The values with spin–orbit coupling rest on a further run, with no atom moved and the spins started along c. All the others leave it out.", "The hull is built from a list of measured and predicted phases of these elements, in the same method. Most of those were relaxed by a learned potential and then loosely by DFT, which in a few left the potential's cell as it was.", "In our tests the cohesive energies of 22 transition metals missed by 0.4 eV per atom on average, and a compound carries its elements' errors in proportion.", "The states at the Fermi level are averaged over about 0.1 eV.", "A label such as Ba1 counts that element's sites, in the structure's order.", "The formation energy is relative to bcc Ba, fcc Pd (ferromagnetic in r²SCAN+rVV10, unlike the real metal; the moments lower that metal by about 10 meV per Pd atom) and grey Sn.", "Our list of phases has no other structure of this formula, so none was compared."], "caution": "Some of these results are doubtful; see the notes after them.", "values": {"formation_energy_eV_per_atom": -0.649, "energy_above_hull_meV_per_atom": 126, "cohesive_energy_eV_per_atom": 3.74, "band_gap_eV": 0.0, "states_at_fermi_level_per_eV_per_atom": 0.55, "unenhanced_sommerfeld_coefficient_mJ_per_K2_per_mol_of_atoms": 1.31, "density_g_per_cm3": 4.89, "volume_Å3_per_atom": 42.4, "magnetic_order": "ferromagnetic", "kind_of_order_is_decided_in_this_method": false, "net_moment_μB_per_formula_unit": 0.36, "formation_energy_with_spin_orbit_eV_per_atom": -0.648, "band_gap_with_spin_orbit_eV": 0.0, "states_at_fermi_level_with_spin_orbit_per_eV_per_atom": 0.56, "dimensions_of_bonding": 2, "is_polar": true, "nearest_neighbours_Å": {"Pd–Sn": 2.73, "Ba–Pd": 3.46, "Ba–Sn": 3.46}, "neighbours": {"Ba1": "3 Pd at 3.46 Å and 3 Sn at 3.47 Å", "Ba2": "3 Sn at 3.46 Å and 3 Pd at 3.47 Å", "Pd": "3 Sn at 2.73 Å and 6 Ba (3 at 3.46 and 3 at 3.47 Å)", "Sn": "3 Pd at 2.73 Å and 6 Ba (3 at 3.46 and 3 at 3.47 Å)"}, "lowest_mixture_of_other_formulas": [{"formula": "Ba2Pd2Sn", "space_group": "Fdd2", "share_of_atoms": 0.625, "formation_energy_eV_per_atom": -0.767, "structure_is_by_analogy": true}, {"formula": "Ba2Sn", "space_group": "Pnma", "share_of_atoms": 0.375, "formation_energy_eV_per_atom": -0.788, "structure_is_from": "the Materials Project"}], "energy_above_that_mixture_meV_per_atom": 126}, "structure": {"cell": {"a": 4.73, "c": 26.259}, "sites": [["Ba", "3a", 0, 0, 0], ["Ba", "3a", 0, 0, 0.1623], ["Pd", "3a", 0, 0, 0.4142], ["Sn", "3a", 0, 0, 0.7481]], "relaxed_in": "r²SCAN+rVV10", "before_relaxation": {"source": "a calculated one from the Alexandria database", "space_group": "R3m", "cell": {"a": 4.788, "c": 26.404}, "sites": [["Ba", "3a", 0, 0, 0], ["Ba", "3a", 0, 0, 0.162], ["Pd", "3a", 0, 0, 0.4142], ["Sn", "3a", 0, 0, 0.7478]]}}, "notes_on_the_results": {"notes": ["The strongest bonds, judged by their lengths, form layers, and the shortest contact between those is Ba–Ba at 5.26 Å.", "The magnetic order is undecided, since no order with opposed spins was tried. DFT often gives a metal weak moments that the real one lacks, so this one's may not be real."]}, "run_times": {"relaxation_and_ground_state": ["The learned potential PET-MAD, first guess at the structure, which DFT may not use (4 atoms): 12 s on 4 vCPUs (AMD EPYC).", "r²SCAN+rVV10 single point, 4 runs (4 atoms): from 11 s (242 k-points, light settings) to 19 s (242 k-points, spin-polarised, light settings) on 4 vCPUs (AMD EPYC), summing to 57 s.", "r²SCAN+rVV10 relaxation, 2 runs (4 atoms, spin-polarised): 24 s (256 k-points, 6 steps) and 42 s (1,372 k-points, 5 steps) on 16 vCPUs (AMD EPYC).", "r²SCAN+rVV10 single point with band energies (4 atoms, 1,372 k-points, bands at 154 k-points, spin-polarised): 29 s on 16 vCPUs (AMD EPYC).", "r²SCAN+rVV10 single point with density of states (4 atoms, 864 k-points, spin-polarised): 26 s on 16 vCPUs (AMD EPYC).", "r²SCAN+rVV10+SOC single point with density of states (4 atoms, 864 k-points): 55 s on 16 vCPUs (AMD EPYC).", "Together these used 52 vCPU-minutes."]}}